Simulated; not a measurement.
{"film": "amorphous In–Hf oxide (In:Hf = 5:1)", "defect": "one added H", "series": "Added H atoms in amorphous In–Hf oxide (In:Hf = 5:1), from site to site", "method": "Plane-wave PAW DFT in our DFT code, at the one k-point (¼, ¼, ¼) and at the film's own fixed lattice. r²SCAN found the structures, with the middle of a smooth cutoff at 330 eV in the searches and then at 540 eV. HSE06, DD-PBE0 and HISS are single points at those structures, at 510 eV. DD-PBE0 has 1/ε∞ = 0.243 of exact exchange, by the film's calculated ε∞, and HISS is a double range-separated hybrid. An even number of electrons was relaxed without spin, and then tested for a lower magnetic state in r²SCAN, but in the hybrids only at saddles with a narrow gap. \"HSE06, relaxed\" is no single point, but has each structure converged again in HSE06. At each charge DFT relaxed starting structures about the site, and for a full shell that stayed there a learned potential proposed more. The lowest form at the site was taken, which needn't be the lowest in the cell. Where hops were searched, it then settled, step by step, into any lower minimum that it reaches with its electrons kept, either over less than 0.2 eV or, if that minimum is no hop away, by a way no higher than its lowest hop. Values are for the settled form unless they say otherwise. H was searched throughout one sphere, of radius 3.5 Å about an O, so its forms lie at different places. At +1 it's a hydroxyl. At −1 it was searched as H⁻ on metal, and separately as a hydroxyl beside two electrons that metals trap within 4.2 Å of the H, and a level takes the lower of those in each method unless it says otherwise. That second search mostly began by drawing two metals together as the O between them made way, or by making room for a lone pair on any Sn, Sb or Ge. It had no learned potential, hops or settling, so how fast its form arises is unknown, and charge 0 wasn't started from it. A formation energy has the Fermi level at the conduction edge, counts O from ½O₂ and H from ½H₂ at rest, and has Kumagai and Oba's correction for a charge's images. A level (q/q′) is the Fermi level at which those charges tie. Levels are counted from the same method's conduction edge in the perfect cell, with its atoms at rest, so a negative one is in the gap and a positive one in the band. That edge is at Γ, from a 2×2×2 mesh. Electrons that spread over more than a quarter of the atoms are the band's, and give no value. Atoms' shares and charges, lengths and harmonic wavenumbers are r²SCAN's. A free energy adds the ideal gas and three modes for each atom that comes or goes, and no other change in the film's vibrations or edges. To see whether the glass itself had relaxed, each full shell's form was undone, with any missing O put back in the best of up to 25 holes. A form one hop away wasn't, and may include such a gain. It's the end of one of the lowest few hops, and others may end lower. A metal counts as bonded to O and to H within 2.65 and 2.45 Å for In and 2.75 and 2.45 Å for Hf. A bond to O is broken or made if it passes that by 0.15 Å on both sides. Coordinates are in Å from the O, the vacant site, the H or the middle of two H.", "film's_making": "The film is modelled by 6 cubic and periodic cells of 155 atoms, with no surface and no hydrogen of their own. They're fully oxidised (In at +3, Hf at +4), so no cation dopes them, and they have no carriers. A learned potential cooled each from a melt, at 30 K/ps from 1,900 to 700 K, at no pressure. Its cations began mixed at random, and cells so small can't show whether they would separate. 5 more of this film's cells were dropped for beginning to crystallise. r²SCAN relaxed the cells to zero pressure, though a cube keeps a shear stress, mostly of 1 to 2 GPa, and aged them: it put a vacancy (neutral, and +2) or a proton at each O, or a hydride beside each metal atom, relaxed, undid that and relaxed again, and kept forms that were over 0.04 eV lower with no O–O or metal–metal bond. A wider search can still find lower ones. A sputtered or ALD film isn't made so, and its structure may differ.", "known_errors": "A random sample of defects was repeated, across some tens of amorphous oxides of In or Sn with various other cations. At the same structures, 34 r²SCAN levels differed in VASP by 0.03 eV, and 70 formation energies by 0.05 (root mean squares; 2 and 4% of the gap). From each method's conduction edge, 136 levels lay on average 0.53 eV higher in r²SCAN than in the RPA with G₀W₀'s edge, and 0.38 higher in HSE06 (20 and 14% of G₀W₀'s gap). DD-PBE0's and HISS's differed from the RPA's by 2 and 4% of it (root mean squares), though their gaps are 19 and 23% wider. None of those was a one-electron level, or that of a hydroxyl's own search. At 16 sites in ten oxides with other cations than In, Ga and Zn, about 50% more starts were added to r²SCAN's search for a hydroxyl at −1. Fourteen kept their energy within 0.05 eV. One came out 0.09 eV higher, and one 0.74 lower, which lowers its level by about a third of r²SCAN's gap. The following tests are of the same methods in amorphous In–Ga–Zn oxides. At 34 sites r²SCAN's search was repeated with twice the effort and another seed. Of their 60 forms, 49 kept their energy within 0.05 eV. Seven came out lower, by up to 0.4 eV (about 30% of r²SCAN's gap), and four higher, by up to 0.75. Forms in five compositions were relaxed again in cells eight times as large, in r²SCAN at the lower cutoff and with no new search. Some bare vacancies then gave their electrons to the band, and fell by 0.4 to 1.5 eV (30% of r²SCAN's gap or more), so the small cell can hold forms that a film wouldn't. They were all three neutral ones whose filled level lay within 0.3 eV of the conduction edge, three of 13 from there to 0.7, and seven of nine at +1 within 0.6, but none of 13 deeper forms. With electrons kept at the defect, 39 levels moved by 0.05 eV (root mean square; 4% of that gap), and 81 formation energies by 0.06, but 20 others, in which more than five atoms move over 0.5 Å, by 0.18 (15%). Those tests were made before the hydroxyl was searched at −1. With about twice the starts its energy stayed within 0.05 eV at 17 of 24 sites, fell at six, by up to 0.3 eV (about 25% of r²SCAN's gap), and rose at one, by 0.4. A site then also starts from the whole cell's other minima, which lowered about one in eight, by a median of 0.3 eV and up to 1.2. Others may be missed by as much. In cells eight times as large, 20 forms with two electrons trapped beside one H were relaxed again too. Five of the nine whose filled level lay over r²SCAN's conduction edge or within 0.3 eV of it gave them to the band, but none of 11 deeper ones. With their electrons kept, their levels moved by 0.05 eV (root mean square; 3% of r²SCAN's gap). With the hydroxyl, 13 r²SCAN levels differed in VASP by 0.02 eV (2% of the gap), and 11 lay on average 0.57 eV over the RPA's, HSE06's 0.36 over, DD-PBE0's 0.04 under and HISS's 0.06 over (19, 12, 1 and 2% of G₀W₀'s gap). The correction for images puts its whole charge at the H, which by a model of two point charges lowers its level by about 0.02 eV.", "lab_check": "Nothing that this method gives for defects in this film has been checked against measurements. Against six measured amorphous oxides with Sn or Mg, HSE06's gaps were on average 31% too narrow, and HISS's and DD-PBE0's 12 and 15% off (root mean squares). What follows is of the same method in oxides of In, Ga and Zn alone. We found no measured thermodynamic level or formation energy of this defect in an amorphous film, so those and their trends with composition are unchecked. r²SCAN and HSE06 make H a shallow donor in crystalline ZnO, In₂O₃ and β-Ga₂O₃, as H or muonium is observed to be, while DD-PBE0 and HISS put its (+1/−1) level 0.3 eV under β-Ga₂O₃'s conduction edge. In dense amorphous InGaZnO₄ each method makes the lowest H⁺ stabler than the lowest H⁻ up to the conduction edge, in all eight cells, and in HSE06 no neutral atom was stable at any of 58 sites, as measured carriers and muons imply. A hydroxyl beside two trapped electrons, which was searched after that check, is stabler than the cell's lowest H⁺ at the edge in one of them in DD-PBE0 and HISS, and in none in r²SCAN or HSE06. With no bar set, H⁻'s filled level there (at the 50 or so sites where it stood out from the valence band) was on average 27% shallower in HSE06 than a measured state that grows with H but may be OH's, and 3 to 6% deeper in HISS and DD-PBE0. Five of hydrogen's harmonic wavenumbers in crystalline ZnO and In₂O₃ were 5.3% from measured ones in r²SCAN (root mean square, with the stretches' anharmonicity taken out), which just misses our bar of 5%. HSE06's gap of amorphous InGaZnO₄ is 21% under measured ones, and DD-PBE0's and HISS's are 8 to 9% over.", "cell": {"atoms": "In50 Hf10 O95", "side_Å": 12.59, "film's_density_g/cm³": 7.47}, "site": "cell 5, site 134, an O that was chosen at random, apart from its cell's others", "cell's_gap_eV": {"r²SCAN": 1.55, "HSE06": 2.49, "DD-PBE0": 3.13, "HISS": 3.42, "HSE06, relaxed": 2.54}, "calculated_static_permittivity_in_the_correction": 18.2, "charges": [{"charge": "+1", "starting_structures": "56, of which 11 went to another place or bonding", "hydrogen_is": "a hydroxyl", "hydrogen": [{"nearest_O_Å": 0.971, "next_O_Å": 1.91, "between_those_O_Å": 2.63, "nearest_O's_metals": "In at 2.14 Å (6 O), In at 2.16 Å (7 O), In at 2.36 Å (6 O)", "Bader_charge_e": 0.6}], "from_the_chosen_site_Å": 3.33, "film's_change": {"furthest_move": "In by 1.57 Å", "move_over_0.5_Å": "1 In and 1 O", "bonds_broken": "2 In–O", "bonds_made": "2 In–O"}, "atoms_within_3.5_Å_xyz": "H 0.00 0.00 0.00; O -0.70 0.42 -0.53; O 0.35 0.12 1.87; In -1.82 1.06 1.21; O 1.60 1.95 -0.17; In -0.64 -0.04 -2.62; In 2.30 0.61 1.30; O -1.66 -2.19 0.44; In -0.27 2.73 -0.73; O 3.03 -0.58 -0.54; O -0.50 -2.17 -2.21; In -0.01 -3.12 -0.39; O 1.55 0.05 -2.92; O 0.81 -2.85 1.62; O -0.54 2.99 1.59", "H's_wavenumbers_cm⁻¹": [3627, 934, 624], "formation_energy_eV": {"r²SCAN": -0.91, "HSE06": -0.95, "DD-PBE0": -0.65, "HISS": -0.76, "HSE06, relaxed": -0.93}, "of_which_the_images'_correction_in_r²SCAN_eV": 0.08, "to_add_for_a_free_energy_eV": {"for its H, against 0.05 bar of H₂": {"100 °C": 0.44}}}, {"charge": "0", "searched_without": "any start from the hydroxyl beside trapped electrons, which with one electron may be a form too, and the lowest", "starting_structures": "2, of which 2 gave electrons to the conduction band", "no_form": "r²SCAN found none here, and the hybrids weren't tried."}, {"charge": "−1", "searched_as": "H⁻ on metal", "starting_structures": "45, of which 6 went to another place or bonding and 14 gave electrons to the conduction band", "hydrogen_is": "H on metal", "hydrogen": [{"nearest_O_Å": 2.189, "its_metals": "In at 1.80 Å (5 O), In at 1.88 Å (4 O), In at 2.20 Å (5 O)", "Bader_charge_e": -0.44}], "from_the_chosen_site_Å": 3.44, "film's_change": {"furthest_move": "O by 1.23 Å", "move_over_0.5_Å": "1 O", "bonds_broken": "2 In–O", "bonds_made": "1 In–O"}, "atoms_within_3.5_Å_xyz": "H 0.00 0.00 0.00; In -1.45 -0.94 -0.50; In 0.45 1.48 1.06; O 1.74 0.18 -1.31; In 1.33 -1.67 0.54; O 0.28 -2.15 -1.25; O -1.51 1.13 1.69; O 1.91 0.00 1.70; O -0.96 -1.97 1.40; O -2.26 1.17 -0.92; O 0.03 2.78 -0.51; In 1.22 2.04 -2.04; In 1.14 -0.94 -3.02; O -0.10 0.85 -3.29", "H's_wavenumbers_cm⁻¹": [1752, 1075, 679], "highest_filled_Kohn–Sham_level_with_over_8%_on_H,_where_near_or_over_the_valence_edge_eV": {"r²SCAN": -1.24, "HSE06": -2.04, "DD-PBE0": -2.67, "HISS": -2.83, "HSE06, relaxed": -2.12}, "formation_energy_eV": {"r²SCAN": 1.44, "HSE06": 1.15, "DD-PBE0": 0.87, "HISS": 0.61, "HSE06, relaxed": 1.11}, "of_which_the_images'_correction_in_r²SCAN_eV": 0.07, "to_add_for_a_free_energy_eV": {"for its H, against 0.05 bar of H₂": {"100 °C": 0.33, "250 °C": 0.46}}}, {"charge": "−1", "searched_as": "a hydroxyl beside two trapped electrons", "starting_structures": "93, of which 44 gave electrons to the conduction band, 12 went to another place or bonding and 7 trapped their charge elsewhere in the film", "hydrogen_is": "a hydroxyl", "hydrogen": [{"nearest_O_Å": 0.966, "next_O_Å": 2.27, "between_those_O_Å": 2.99, "nearest_O's_metals": "In at 2.15 Å (6 O), In at 2.27 Å (5 O)", "Bader_charge_e": 0.56}], "trapped_electrons": {"of_the_highest_filled_level": "In with 5 O has 20% (and gains 0.54 e), In with 5 O has 16% (and gains 0.49 e)", "closest_of_those_metals": "In–In at 2.91 Å, against 3.40 in the perfect film"}, "from_the_chosen_site_Å": 3.37, "film's_change": {"furthest_move": "O by 1.42 Å", "move_over_0.5_Å": "1 O", "bonds_broken": "2 In–O"}, "atoms_within_3.5_Å_xyz": "H 0.00 0.00 0.00; O 0.22 0.68 -0.65; O 0.62 -2.17 0.15; O -2.23 -1.06 0.07; In 1.82 1.87 0.14; In 0.54 -1.77 -1.90; In -1.34 2.29 -0.25; In -0.85 -1.90 1.71; O 2.81 -0.02 0.40; O -0.02 -0.37 2.86; O -0.46 -0.37 -3.01; In -0.65 1.71 2.52; In -2.51 -0.65 -2.07; O 1.78 1.69 2.28; O -2.83 1.27 -1.44", "H's_wavenumbers_cm⁻¹": [3726, 763, 551], "trapped_electrons'_Kohn–Sham_level_eV": {"r²SCAN": -0.49, "HSE06": -1.01, "DD-PBE0": -1.63, "HISS": -1.52, "HSE06, relaxed": -1.13}, "formation_energy_eV": {"r²SCAN": 0.47, "HSE06": 0.24, "DD-PBE0": -0.05, "HISS": -0.08, "HSE06, relaxed": 0.21}, "of_which_the_images'_correction_in_r²SCAN_eV": 0.05, "to_add_for_a_free_energy_eV": {"for its H, against 0.05 bar of H₂": {"100 °C": 0.43}}, "relaxed_at_+1,_in_r²SCAN_at_the_lower_cutoff": {"over_the_form_given_at_+1_eV": 0.44, "film's_furthest_atom_from_its_first_place_Å": 0.51}}], "level_(+1/−1)_from_the_conduction_edge_eV": {"r²SCAN": 0.69, "HSE06": 0.6, "DD-PBE0": 0.3, "HISS": 0.34, "HSE06, relaxed": 0.57}, "that_level_with_each_form_at_−1_eV": {"searched as H⁻ on metal": {"r²SCAN": 1.18, "HSE06": 1.05, "DD-PBE0": 0.76, "HISS": 0.69, "HSE06, relaxed": 1.02}, "searched as a hydroxyl beside two trapped electrons": {"r²SCAN": 0.69, "HSE06": 0.6, "DD-PBE0": 0.3, "HISS": 0.34, "HSE06, relaxed": 0.57}}, "stable_charge_at_the_conduction_edge,_before_any_hop": {"r²SCAN": "+1", "HSE06": "+1", "DD-PBE0": "+1", "HISS": "+1", "HSE06, relaxed": "+1"}, "those_methods_agree_on_it": true, "notes": ["At charge +1, the film doesn't go back once the defect is undone, but in r²SCAN stays 0.16 eV over where it began."], "note_on_the_runs": "A run of rough relaxations has up to four, with the time of all and the steps of the longest.", "run_times": ["rough r²SCAN relaxations of a search, in our DFT code, 61 runs (155 to 156 atoms): 88 to 2,192 s each on 4 vCPUs (AMD EPYC, Intel Xeon).", "relaxations with a learned potential, and not DFT, 2 runs (156 atoms): 8 to 9 s each on one shared H100.", "r²SCAN relaxation and single point, in our DFT code, 7 runs (155 to 156 atoms): 262 to 809 s each on 8 vCPUs (AMD EPYC, Intel Xeon).", "single points in HSE06, DD-PBE0, HISS, with the search for lower states, in our DFT code, 4 runs (155 to 156 atoms): 45 to 61 s each on one H100.", "HSE06 relaxation and single point, in our DFT code, 4 runs (155 to 156 atoms): 25 to 35 s each on one H100.", "r²SCAN force constants by finite differences, in our DFT code, 3 runs (156 atoms): 203 to 424 s each on 8 vCPUs (AMD EPYC).", "the molecule H₂ in each method, in our DFT code (2 atoms): 69 s on one H200.", "single points in r²SCAN, HSE06, DD-PBE0, HISS, with the search for lower states, in our DFT code (155 atoms): 121 s on one H100.", "single points in HSE06, with the search for lower states, in our DFT code (155 atoms): 42 s on one H100."]}